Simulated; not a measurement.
{"formula": "Tl3Ce2NpS6", "space_group": "C2/m", "property": "orbital make-up of the electronic states", "method": {"name": "r²SCAN+rVV10, with Löwdin's projections of the states", "program": "our DFT code", "known_error": "In our tests on 61 crystals, our DFT code and VASP agreed within 0.05 eV on a centre and 1 point on a share nine times in ten, but another choice of orbitals often changes a share by 10 to 60% of itself, and typically moves a centre by 0.1 eV, or by 0.3 for an early metal's d and 0.7 for a metal's p."}, "notes": ["Our DFT code projects the states on free atoms' orbitals, made orthogonal by Löwdin's method, and our own script averages over energy, so counts and shares are approximate.", "A shell's centre is the mean energy of the middle 80% of its filled states, over all its element's atoms, and its marks are the means around their 10% and 90% points. Its count includes its share of the bonds, so a formally empty shell has one too.", "Energies are from the valence-band top, and states are counted down to −12 eV, or −17 for Tl 6s, Tl 6p, Ce 5d, Np 6d and S 3p. A shell may have gaps between its marks, so its centre is a mean and needn't be a level. Weight in a distant band can pull a mark far out, and the centre too.", "In reality the 5f states of Np are much changed by spin–orbit coupling and by correlation, which are left out, so their figures are only a rough guide.", "The shares of the highest filled and the lowest empty state are means over any states that are degenerate with them. Those within 0.3 eV can differ, since a flatter band nearby can outweigh that state.", "The rest of the states lies in shells that aren't named, such as most elements' outer s, or in no orbital, as between the atoms. Most metals' empty p shells aren't projected on, so their neighbours' counts and shares take in part of that weight.", "The d shells of Ce and Np are wide enough to take in part of the neighbours' states, so their weight in the filled states can be too high.", "These states are calculated without spin–orbit coupling, which would split Ce 4f and Tl 6p.", "The remaining notes are on the crystal's structure and ground state.", "r²SCAN leaves the 4f electron of trivalent Ce at the Fermi level, which can make an insulator a metal. A partly filled 4f shell has several states in r²SCAN, and a calculation can end in one that is up to 0.1 eV per atom above the lowest.", "A partly filled 5f shell has several states in r²SCAN, and a calculation can end in one that is up to 0.1 eV per atom above the lowest, with another gap and another ranking of the magnetic orders.", "The ground state's moments on neptunium are the spins alone, without the orbital moments that spin–orbit coupling brings. The real moments on neptunium, and their order, may be quite different, or they may vanish.", "r²SCAN puts the filled 5f levels of neptunium too high and the empty ones too low, so the real gap may be much wider than r²SCAN's.", "With spin–orbit coupling a gap in r²SCAN+rVV10 is usually too narrow, so it needn't be nearer the real one than the gap without.", "r²SCAN+rVV10 can choose the wrong magnetic order, or give one to a crystal that really has none."], "caution": "The crystal's structure or ground state is in some doubt; see the notes after the results.", "values": {"filled_shells": {"Tl 6s": {"electrons_per_atom": 1.9, "centre_eV": -5.36, "lower_mark_eV": -6.8, "upper_mark_eV": -2.1}, "Tl 6p": {"electrons_per_atom": 0.9, "centre_eV": null, "lower_mark_eV": null, "upper_mark_eV": -2.8}, "Ce 5d": {"electrons_per_atom": 1.7, "centre_eV": null, "lower_mark_eV": null, "upper_mark_eV": -2.3}, "Ce 4f": {"electrons_per_atom": 1.2, "centre_eV": -0.3, "lower_mark_eV": -2.6, "upper_mark_eV": 0.0}, "Np 6d": {"electrons_per_atom": 1.9, "centre_eV": null, "lower_mark_eV": null, "upper_mark_eV": -2.5}, "Np 5f": {"electrons_per_atom": 4.2, "centre_eV": -0.84, "lower_mark_eV": -2.5, "upper_mark_eV": -0.6}, "S 3p": {"electrons_per_atom": 4.6, "centre_eV": -3.3, "lower_mark_eV": -4.7, "upper_mark_eV": -2.3}}, "shares_within_0.3_eV_of_the_valence_band_top_percent": {"Ce 4f": 97, "Np 5f": 1, "S 3p": 1}, "shares_within_0.3_eV_of_the_conduction_band_bottom_percent": {"Ce 4f": 73, "Np 5f": 7, "Ce 5d": 6, "Tl 6p": 5, "Np 6d": 5, "S 3p": 2, "the rest": 2}, "shares_of_the_highest_filled_state_percent": {"Ce 4f": 100}, "shares_of_the_lowest_empty_state_percent": {"Ce 4f": 62, "Ce 5d": 13, "Tl 6p": 10, "Np 5f": 5, "Np 6d": 3, "S 3p": 2, "the rest": 5}, "other_spins_edge_below_the_valence_band_top_eV": 1.23, "other_spins_edge_above_the_conduction_band_bottom_eV": 0.29, "top_and_bottom_have_opposite_spins": false}, "structure": {"cell": {"a": 7.224, "b": 12.511, "c": 7.762, "beta": 108.07}, "sites": [["Tl", "2a", 0, 0, 0], ["Tl", "4g", 0, 0.3327, 0], ["Ce", "4h", 0, 0.1666, 0.5], ["Np", "2d", 0, 0.5, 0.5], ["S", "4i", 0.2402, 0, 0.7062], ["S", "8j", 0.2325, 0.3357, 0.7046]], "relaxed_in": "r²SCAN+rVV10", "starting_structure": "a calculated one from the Alexandria database"}, "ground_state": {"method": "r²SCAN+rVV10", "program": "our DFT code", "energy_above_hull_meV_per_atom": 2, "magnetic_order": "ferromagnetic", "kind_of_order_is_decided_in_this_method": false}, "notes_on_the_results": {"notes": ["Part of Tl 6p lies far down, among the s bands, which pull its lower mark down to −13.0 eV, and can pull its centre too, which comes out at −5.13 eV, so neither is given as a value.", "Part of Ce 5d lies far down, among the s bands, which pull its lower mark down to −12.6 eV, and can pull its centre too, which comes out at −4.53 eV, so neither is given as a value.", "Part of Np 6d lies far down, among the s bands, which pull its lower mark down to −13.1 eV, and can pull its centre too, which comes out at −5.04 eV, so neither is given as a value.", "The remaining notes are on the crystal's structure and ground state.", "One compound that might be among its lowest competing phases, CeNpS₃ (from Alexandria, space group Pnma, with 20 atoms in its primitive cell), went uncalculated, so the energy above the hull may be too low.", "The magnetic order is undecided, since the lowest states are too close to rank with confidence."]}, "run_times": {"this_property": ["Our DFT code, r²SCAN+rVV10 single point with density of states (12 atoms, 100 k-points, 648-point k-mesh for the density of states, spin-polarised): 2.8 min on 16 vCPUs (Intel Xeon)."]}}